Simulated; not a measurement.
{"formula": "Hf4C2Sb", "space_group": "Cmcm", "property": "orbital make-up of the electronic states", "method": {"name": "r²SCAN, with Löwdin's projections of the states", "program": "our DFT code", "known_error": "In our tests on 61 crystals, our DFT code and VASP agreed within 0.05 eV on a centre and 1 point on a share nine times in ten, but another choice of orbitals often changes a share by 10 to 60% of itself, and typically moves a centre by 0.1 eV, or by 0.3 for an early metal's d and 0.7 for a metal's p."}, "notes": ["Our DFT code projects the states on free atoms' orbitals, made orthogonal by Löwdin's method, and our own script averages over energy, so counts and shares are approximate.", "A shell's centre is the mean energy of the middle 80% of its filled states, over all its element's atoms, and its marks are the means around their 10% and 90% points. Its count includes its share of the bonds, so a formally empty shell has one too.", "Energies are from the Fermi level, and states are counted down to −17 eV. A shell may have gaps between its marks, so its centre is a mean and needn't be a level. Weight in a distant band can pull a mark far out, and the centre too.", "Densities of states are of both spins, and are converged to about 5%, except beside narrow peaks and in dips. Those at the Fermi level are averaged over about 0.1 eV, so beside a steep edge they take in its tail.", "The rest of the states lies in shells that aren't named, such as most elements' outer s, or in no orbital, as between the atoms. Most metals' empty p shells aren't projected on, so their neighbours' counts and shares take in part of that weight.", "These states are calculated without spin–orbit coupling, which would split Hf 5d and Sb 5p."], "values": {"filled_shells": {"Hf 5d": {"electrons_per_atom": 3.0, "centre_eV": null, "lower_mark_eV": null, "upper_mark_eV": -0.6}, "C 2p": {"electrons_per_atom": 3.4, "centre_eV": -3.49, "lower_mark_eV": -5.3, "upper_mark_eV": -2.3}, "Sb 5s": {"electrons_per_atom": 1.4, "centre_eV": -10.82, "lower_mark_eV": -12.0, "upper_mark_eV": -7.9}, "Sb 5p": {"electrons_per_atom": 3.6, "centre_eV": -4.14, "lower_mark_eV": -6.0, "upper_mark_eV": -2.0}}, "states_at_the_fermi_level_per_eV_per_atom": 0.26, "mean_states_per_eV_per_atom_in_ranges_from_the_fermi_level": {"−1.5 to 0 eV": 0.41, "−0.3 to 0 eV": 0.28, "0 to 0.3 eV": 0.24, "0 to 1.5 eV": 0.41}, "shares_at_the_fermi_level_percent": {"Hf 5d": 87, "C 2p": 6, "Sb 5p": 2, "the rest": 4}, "states_at_the_fermi_level_per_eV_per_atom_of_its_element": {"Hf 5d": 0.39, "C 2p": 0.056, "Sb 5s": 0.004, "Sb 5p": 0.04}}, "structure": {"cell": {"a": 3.486, "b": 11.24, "c": 11.826}, "sites": [["Hf", "4a", 0, 0, 0], ["Hf", "4c", 0, 0.4129, 0.25], ["Hf", "8f", 0, 0.2591, 0.6025], ["C", "8f", 0, 0.3654, 0.0615], ["Sb", "4c", 0, 0.1077, 0.25]], "relaxed_in": "r²SCAN", "starting_structure": "a calculated one from the Alexandria database"}, "ground_state": {"method": "r²SCAN", "program": "our DFT code", "energy_above_hull_meV_per_atom": 76, "magnetic_order": "none"}, "notes_on_the_results": {"notes": ["Part of Hf 5d lies far down, among the s bands, which pull its lower mark down to −8.6 eV, and can pull its centre too, which comes out at −3.04 eV, so neither is given as a value.", "Within 1.5 eV of the Fermi level the density of states, per eV and atom and averaged over about 0.1 eV, is highest (0.59) at −1.00 eV. It stays above half of that from −1.73 to −0.18 eV, which reaches beyond those 1.5 eV. Within 1.5 eV of the Fermi level it is lowest (0.23) at +0.20 eV."]}, "run_times": {"this_property": ["Our DFT code, r²SCAN single point with density of states (14 atoms, 363 k-points, 2,400-point k-mesh for the density of states): 48 s on 16 vCPUs (AMD EPYC)."]}}